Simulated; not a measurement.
{"formula": "Hg2CdZnS4", "space_group": "I-42m", "property": "phonon spectrum", "method": {"name": "harmonic phonons by finite displacements in r²SCAN", "program": "The DFT code for the forces and phonopy 4.13 for the interpolation, with our own scripts for the force constants and sums", "known_error": "In our tests of r²SCAN on insulators without moments, the highest optical frequency at Γ, without any longitudinal shift, was typically 1.3% from the measured one (91 crystals) and the entropy at 298 K 1.2% (62), with nine in ten within about 6 and 4%, but one soft polar mode was 30% too low."}, "notes": ["The force constants are from frozen waves at 4 distinct wavevectors, on a superlattice that is at least 11 Å across.", "The LO–TO splitting is from Born charges and ε∞ found by perturbation theory with r²SCAN.", "The optical frequencies at Γ are without the shift of the longitudinal modes.", "The sums over the modes are given whether or not the crystal survives to each temperature, and leave out anharmonicity and thermal expansion.", "An instability between the calculated wavevectors could be missed, as could a weak one to a uniform strain.", "The Debye temperature is that of a Debye spectrum with the same mean frequency, and can lie far from the usual one, which rests on the sound waves.", "The dispersion's lines are in the reciprocal axes of the conventional cell, and run from Γ up to the wave that doubles the primitive cell. A point with * is interpolated, which is least sure for the lowest branches, and can make a real mode imaginary. At ζ = 0 the longitudinal modes have their shift for that direction.", "Wavevectors q are in the reciprocal axes of the conventional cell.", "The values leave out spin–orbit coupling."], "caution": "The crystal's structure or ground state is in some doubt; see the notes after the results.", "values": {"has_imaginary_modes": false, "highest_frequency_cm-1": 308, "optical_frequencies_at_gamma_cm-1": [31, 36, 36, 53, 53, 71, 133, 138, 138, 206, 206, 216, 264, 264, 265, 276, 288, 288, 288, 296, 296], "highest_longitudinal_frequency_at_gamma_cm-1": 302, "frequencies_at_zone_boundary_cm-1": {"q = (0, 0, 1)": [22, 25, 25, 36, 36, 56, 56, 64, 76, 122, 147, 147, 224, 224, 257, 257, 260, 271, 273, 280, 280, 284, 299, 301], "q = (1/2, 1/2, 0)": [22, 25, 28, 38, 44, 52, 53, 57, 100, 131, 136, 144, 214, 225, 232, 242, 253, 264, 265, 277, 286, 298, 303, 308], "q = (1/2, 0, 1/2)": [32, 32, 35, 36, 44, 47, 71, 76, 98, 120, 132, 133, 229, 237, 244, 246, 259, 269, 273, 274, 288, 297, 301, 303]}, "dispersion_cm-1": {"(ζ, 0, 0)": {"ζ = 0": [0, 0, 0, 31, 36, 40, 53, 54, 71, 133, 138, 139, 206, 216, 255, 264, 265, 270, 276, 288, 288, 296, 296, 299], "ζ = 1/4*": [23, 28, 29, 35, 45, 49, 56, 59, 73, 133, 134, 136, 218, 222, 249, 258, 264, 266, 274, 285, 287, 296, 300, 301], "ζ = 1/2*": [29, 32, 36, 39, 42, 46, 70, 77, 95, 122, 130, 135, 228, 240, 245, 245, 262, 265, 273, 276, 286, 296, 302, 303], "ζ = 3/4*": [25, 31, 33, 38, 42, 50, 66, 68, 88, 123, 137, 143, 225, 231, 250, 257, 258, 268, 269, 281, 282, 292, 300, 301], "ζ = 1": [22, 25, 25, 36, 36, 56, 56, 64, 76, 122, 147, 147, 224, 224, 257, 257, 260, 271, 273, 280, 280, 284, 299, 301]}, "(ζ, ζ, 0)": {"ζ = 0": [0, 0, 0, 31, 36, 40, 53, 54, 71, 133, 138, 139, 206, 216, 255, 264, 265, 270, 276, 288, 288, 296, 296, 299], "ζ = 1/8*": [16, 23, 30, 33, 38, 48, 50, 56, 72, 133, 135, 139, 209, 219, 255, 259, 265, 266, 275, 283, 291, 294, 299, 301], "ζ = 1/4*": [24, 28, 38, 39, 45, 48, 48, 72, 80, 126, 135, 141, 215, 230, 242, 254, 254, 268, 275, 276, 290, 295, 303, 305], "ζ = 3/8*": [25, 26, 30, 40, 44, 52, 55, 62, 96, 126, 136, 143, 219, 228, 238, 242, 250, 264, 269, 281, 284, 298, 303, 307], "ζ = 1/2": [22, 25, 28, 38, 44, 52, 53, 57, 100, 131, 136, 144, 214, 225, 232, 242, 253, 264, 265, 277, 286, 298, 303, 308]}, "(0, 0, ζ)": {"ζ = 0": [0, 0, 0, 31, 36, 36, 53, 53, 71, 138, 138, 138, 206, 206, 264, 264, 265, 272, 276, 288, 288, 288, 296, 302], "ζ = 1/4*": [12, 12, 26, 30, 38, 38, 52, 52, 71, 136, 139, 139, 208, 208, 263, 263, 264, 272, 276, 287, 287, 287, 297, 302], "ζ = 1/2*": [21, 21, 27, 41, 41, 49, 50, 50, 69, 132, 142, 142, 214, 214, 261, 261, 263, 271, 275, 284, 284, 286, 297, 302], "ζ = 3/4*": [24, 24, 24, 38, 38, 54, 54, 63, 71, 125, 146, 146, 221, 221, 258, 258, 261, 271, 274, 281, 281, 284, 298, 301], "ζ = 1": [22, 25, 25, 36, 36, 56, 56, 64, 76, 122, 147, 147, 224, 224, 257, 257, 260, 271, 273, 280, 280, 284, 299, 301]}}, "density_of_states": {"bin_width_cm-1": 20, "percent_of_modes": [0, 15, 12, 6, 3, 0, 10, 2, 0, 0, 2, 8, 10, 13, 11, 7]}, "mean_frequency_cm-1": 168, "mean_frequency_by_element_cm-1": {"Hg": 57, "Cd": 97, "Zn": 143, "S": 248}, "debye_temperature_of_the_mean_frequency_K": 323, "widest_gap_cm-1": 59, "branch_groups": [{"branches": 9, "range_cm-1": [0, 102], "kinetic_energy_percent": {"Hg": 58, "Cd": 24}}, {"branches": 3, "range_cm-1": [120, 147], "kinetic_energy_percent": {"Zn": 54, "Hg": 17, "Cd": 17, "S": 12}}, {"branches": 12, "range_cm-1": [206, 308], "kinetic_energy_percent": {"S": 90}}], "zero_point_energy_meV_per_atom": 31.3, "vibrational_free_energy_meV_per_atom": {"50 K": 30, "100 K": 23, "200 K": -1, "298 K": -36, "600 K": -186, "1000 K": -444}, "vibrational_entropy_J_per_K_mol_atoms": {"50 K": 8.3, "100 K": 16.7, "200 K": 29.6, "298 K": 38.6, "600 K": 55.3, "1000 K": 67.9}, "isochoric_heat_capacity_J_per_K_mol_atoms": {"50 K": 9.3, "100 K": 15.4, "200 K": 21.4, "298 K": 23.2, "600 K": 24.5, "1000 K": 24.8}, "isochoric_specific_heat_at_298_K_J_per_g_K": 0.262, "mean_on_site_force_constant_N_per_m": {"Hg": 68, "Cd": 91, "Zn": 100, "S": 124}, "rms_displacement_along_one_axis_at_298_K_Å": {"Hg": 0.165, "Cd": 0.135, "Zn": 0.121, "S": 0.117}, "rms_displacement_along_one_axis_at_0_K_Å": {"Hg": 0.046, "Cd": 0.047, "Zn": 0.05, "S": 0.053}, "rms_displacement_by_axis_at_298_K_Å": {"Hg": {"c": 0.162, "perpendicular to c": 0.167}, "Cd": {"c": 0.137, "perpendicular to c": 0.134}, "Zn": {"c": 0.119, "perpendicular to c": 0.122}, "S": {"c": 0.115, "perpendicular to c": 0.118}}}, "structure": {"cell": {"a": 5.783, "c": 11.514}, "sites": [["Hg", "4d", 0, 0.5, 0.25], ["Cd", "2a", 0, 0, 0], ["Zn", "2b", 0, 0, 0.5], ["S", "8i", 0.2349, 0.2349, 0.3835]], "relaxed_in": "r²SCAN", "starting_structure": "a calculated one from the Alexandria database"}, "ground_state": {"method": "r²SCAN", "program": "dft", "energy_above_hull_meV_per_atom": 24, "magnetic_order": "none"}, "notes_on_the_results": {"notes": ["The zone's boundary is listed only where a wave doubles the cell. The softest mode there has 94% of its kinetic energy on Hg, and moves the atoms mostly along c. Hg moves furthest.", "The remaining notes are on the crystal's structure and ground state.", "Without spin–orbit coupling, a narrow gap in r²SCAN of a compound of Sb, Te, Hg or Tl can be too wide as well as too narrow."]}, "run_times": {"this_property": ["r²SCAN single point (8 atoms, 256 k-points): 21 s on 4 vCPUs (AMD EPYC).", "r²SCAN single point, 34 runs: from 12 s (8 atoms, 256 k-points) to 71 s (16 atoms, 128 k-points) on 16 vCPUs (AMD EPYC), summing to 13 min.", "r²SCAN DFPT permittivity and Born charges with their ground state (8 atoms, 200 k-points, further k-points of its own for the field's response): 29 s on 16 vCPUs (AMD EPYC).", "phonopy, phonon spectrum and thermal properties from given force constants (8 atoms): 3 s on 4 vCPUs (AMD EPYC).", "phonopy, phonon density of states from given force constants (8 atoms): 2 s on 4 vCPUs (AMD EPYC).", "phonopy, phonon dispersion from given force constants (8 atoms): 2 s on 4 vCPUs (AMD EPYC).", "Together these used 3.7 vCPU-hours."]}}